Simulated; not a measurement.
{"series": "Ti(N(CH3)2)2Cl2* + H* → Ti(N(CH3)2)2Cl* + HCl*, on the clean faces of conductors", "what_changes": "the face", "about": "These values are gathered from the members' own records, and the series may have further members that aren't given here. A pair of members is compared in the methods that have both. The methods disagree on it if two put it in opposite orders, each by more than any stated margin, and it's otherwise too close to tell if one is within that margin. Signs are counted likewise. A percentage is null where the mean size is within the margin. Agreement between methods doesn't show that they're right.", "quantities": [{"quantity": "the reaction's energy, in eV", "methods_and_checks": ["Plane-wave PAW DFT. rev-vdW-DF2 made the structures and vibrations, from starts that learned potentials proposed, and r²SCAN+rVV10, optB88-vdW and RPBE are single points on those structures. optB88-vdW is close kin to rev-vdW-DF2, so their agreement shows little, and RPBE has no dispersion, so it binds large fragments too weakly. A star marks what is adsorbed. Each fragment is alone in its cell on a clean face, where a film that grows is crowded and rough. Energies are electronic, with no zero-point energy unless they say so. Against 9 binding energies of H, O and small molecules on Ru, Rh and Ir, derived from measurements, the mean absolute error was 0.33 eV (29% of the mean size) in rev-vdW-DF2, 0.49 (43%) in r²SCAN+rVV10, 0.33 (29%) in optB88-vdW and 0.29 (25%) in RPBE. In rev-vdW-DF2, all of them were too strong. RPBE's error is mostly that of NH₃ and two alkanes, which it binds too weakly or not at all. In rev-vdW-DF2, 7 differences between them of over 0.2 eV (0.61 on average) were 25% off, and 100% had the right sign. So rev-vdW-DF2 missed our pass mark (0.2 eV and 25%, with differences under 50% off and 85% right in sign). Trends between faces are barely tested. No measured case had a halogen, a precursor or a large ligand, or was on Mo or a compound. In all 26 whole reactions that were checked against tabulated enthalpies (of metal halides, carbonyls and RuO₄), all four methods put the way from the gaseous precursor to the film too far uphill, by a mean 1.6 to 1.9 eV a molecule (47% to 57% of the mean size). Their spread doesn't show this error, and how it's shared among the steps is unknown."], "members": [{"member": "Al₃Ti(110)", "rev-vdW-DF2": 1.48, "r²SCAN+rVV10": 1.57, "optB88-vdW": 1.51, "RPBE": 0.93}, {"member": "C49-TiSi₂(021)", "rev-vdW-DF2": 1.26, "r²SCAN+rVV10": 1.4, "optB88-vdW": 1.26, "RPBE": 0.97}, {"member": "C54-TiSi₂(111)", "rev-vdW-DF2": 1.53, "r²SCAN+rVV10": 1.69, "optB88-vdW": 1.6, "RPBE": 1.12}, {"member": "Ti₅Si₃(0001)", "note": "Ti(N(CH3)2)2Cl2* has no spin in r²SCAN+rVV10, which would make the slab a stronger magnet. Its energy includes rev-vdW-DF2's change with spin less the clean slab's, of 0.00 eV. H* has no spin in r²SCAN+rVV10, which would make the slab a stronger magnet. Its energy includes rev-vdW-DF2's change with spin less the clean slab's, of -0.03 eV. H* had the program's warning on its electronic state: changed order, unconfirmed state. Ti(N(CH3)2)2Cl* has no spin in r²SCAN+rVV10, which would make the slab a stronger magnet. Its energy includes rev-vdW-DF2's change with spin less the clean slab's, of -0.04 eV. Ti(N(CH3)2)2Cl* had the program's warning on its electronic state: unconfirmed state. HCl* has no spin in r²SCAN+rVV10, which would make the slab a stronger magnet. Its energy includes rev-vdW-DF2's change with spin less the clean slab's, of -0.01 eV. HCl* had the program's warning on its electronic state: unconfirmed state.", "rev-vdW-DF2": 2.3, "r²SCAN+rVV10": 2.53, "optB88-vdW": 2.39, "RPBE": 2.07}, {"member": "γ-TiAl(110)", "rev-vdW-DF2": 1.91, "r²SCAN+rVV10": 2.04, "optB88-vdW": 1.94, "RPBE": 1.41}]}, {"quantity": "the barrier, as the rise from the reactants to the highest of them, the top and the products, in eV"}]}